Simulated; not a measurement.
{"formula": "La2AuAl3", "space_group": "P6_3/mmc", "property": "relaxed structure and formation energy", "method": {"name": "r²SCAN", "program": "our DFT code", "known_error": "On alloys and other crystals with few anions or none in our tests, it missed measured formation enthalpies by 0.05 eV per atom and volumes by 1.5% on average. Its competing phases and elements may have used any of our builds. Put on one zero, their energies agreed within 0.13 meV per atom in nine of ten, but about one magnetic run in fifty ended in another state."}, "notes": ["A learned potential took the relaxation's first steps, and DFT finished it. No distortion of lower symmetry was looked for, except any that an order of spins or orbitals brings, so the crystal may be unstable against one.", "The values with spin–orbit coupling rest on a further run, with no atom moved. All the others leave it out. In our tests on six compounds, our DFT code and VASP differed by 0.01 eV per atom on average in the coupling's effect on the formation energy.", "The hull is built from a list of measured and predicted phases of these elements, in the same method. Most of those were relaxed by a learned potential and then loosely by DFT, which in a few left the potential's cell as it was.", "In our tests the cohesive energies of 22 transition metals missed by 0.4 eV per atom on average, and a compound carries its elements' errors in proportion.", "The states at the Fermi level are averaged over about 0.1 eV.", "The formation energy is relative to double hcp La, fcc Au and fcc Al.", "Our list of phases has no other structure of this formula, so none was compared."], "structure": {"cell": {"a": 5.851, "c": 8.865}, "sites": [["La", "4f", "1/3", "2/3", 0.0794], ["Au", "2a", 0, 0, 0], ["Al", "6h", 0.8339, 0.6678, 0.25]], "relaxed_in": "r²SCAN", "before_relaxation": {"source": "a calculated one from the Alexandria database", "space_group": "P6_3/mmc", "cell": {"a": 5.855, "c": 8.914}, "sites": [["La", "4f", "1/3", "2/3", 0.079], ["Au", "2a", 0, 0, 0], ["Al", "6h", 0.8325, 0.665, 0.25]]}}, "values": {"formation_energy_eV_per_atom": -0.642, "energy_above_hull_meV_per_atom": 38, "cohesive_energy_eV_per_atom": 4.32, "band_gap_eV": 0.0, "states_at_fermi_level_per_eV_per_atom": 0.42, "unenhanced_sommerfeld_coefficient_mJ_per_K2_per_mol_of_atoms": 1.0, "density_g_per_cm3": 7.02, "volume_Å3_per_atom": 21.9, "magnetic_order": "none", "formation_energy_with_spin_orbit_eV_per_atom": -0.654, "band_gap_with_spin_orbit_eV": 0.0, "states_at_fermi_level_with_spin_orbit_per_eV_per_atom": 0.42, "dimensions_of_bonding": 3, "is_polar": false, "nearest_neighbours_Å": {"Au–Al": 2.78, "La–La": 3.03}, "neighbours": {"La": "4 La (1 at 3.03 and 3 at 3.66 Å), 9 Al (6 at 3.29 and 3 at 3.38 Å) and 3 Au at 3.45 Å", "Au": "6 Al at 2.78 Å and 6 La at 3.45 Å [icosahedron]", "Al": "2 Au at 2.78 Å, 4 Al (2 at 2.92 and 2 at 2.93 Å) and 6 La (4 at 3.29 and 2 at 3.38 Å) [icosahedron]"}, "lowest_mixture_of_other_formulas": [{"formula": "LaAl2", "space_group": "Fd-3m", "share_of_atoms": 0.5, "formation_energy_eV_per_atom": -0.541, "structure_is_from": "the Materials Project"}, {"formula": "LaAuAl", "space_group": "Imm2", "share_of_atoms": 0.5, "formation_energy_eV_per_atom": -0.818, "structure_is_from": "OQMD"}], "energy_above_that_mixture_meV_per_atom": 38}, "notes_on_the_results": {"notes": ["The relaxed crystal is itself among the listed phases, one from Alexandria.", "No lower state came from starting with parallel or opposed spins."]}, "run_times": {"relaxation_and_ground_state": ["The learned potential PET-MAD, first guess at the structure, which DFT may not use (12 atoms): 15 s on 4 vCPUs (AMD EPYC).", "Our DFT code, r²SCAN single point, 9 runs (12 atoms): from 8 s (144 k-points, light settings) to 27 s (144 k-points, spin-polarised, light settings) on 4 vCPUs (AMD EPYC), summing to 2.8 min.", "Our DFT code, r²SCAN single point, 2 runs (24 atoms, 72 k-points, spin-polarised, light settings): 18 to 19 s each on 16 vCPUs (AMD EPYC).", "Our DFT code, r²SCAN relaxation (12 atoms, 245 k-points, 5 steps): 11 s on 16 vCPUs (AMD EPYC).", "Our DFT code, r²SCAN single point with band energies (12 atoms, 245 k-points, bands at 100 k-points): 10 s on 16 vCPUs (AMD EPYC).", "Our DFT code, r²SCAN single point with density of states (12 atoms, 100 k-points, 800-point k-mesh for the density of states): 19 s on 4 vCPUs (AMD EPYC).", "Our DFT code, r²SCAN+SOC single point with density of states (12 atoms, 100 k-points, 800-point k-mesh for the density of states): 21 s on 16 vCPUs (AMD EPYC).", "Together these used 34 vCPU-minutes."]}}